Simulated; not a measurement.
{"formula": "Ti3SnO", "space_group": "Cmcm", "property": "electric field gradients and quadrupole couplings", "method": {"name": "r²SCAN", "program": "dft", "known_error": "In our tests on 74 crystals, 83 quadrupole couplings of various elements lay typically 10% from the measured ones, and within 25% four times in five, though small ones can be far off."}, "notes": ["The gradients are for atoms at rest. Vzz is the tensor's principal value of largest size. A coupling is the size of eQVzz/h, for the isotope's tabulated quadrupole moment Q (Stone, IAEA, INDC(NDS)-0833, 2021). A site's number counts its element's sites in the structure's order.", "Spin–orbit coupling is left out, which can move the gradients at and beside Sn. In our tests it moved some heavy elements' by next to nothing, and Bi's in Bi₂Se₃ by over half."], "caution": "Some of these results are doubtful; see the notes after them.", "structure": {"cell": {"a": 3.129, "b": 11.186, "c": 8.466}, "sites": [["Ti", "4c", 0, 0.0285, 0.25], ["Ti", "8f", 0, 0.379, 0.0362], ["Sn", "4c", 0, 0.7432, 0.25], ["O", "4a", 0, 0, 0]], "relaxed_in": "r²SCAN", "starting_structure": "a calculated one from the Open Quantum Materials Database"}, "values": {"sites": {"Ti1": {"Vzz_1e21_V_per_m2": -3.61, "asymmetry": 0.82, "Vzz_axis": "along a", "isotope": "49Ti", "quadrupole_coupling_size_MHz": 21.5, "highest_NQR_line_MHz": 4.28}, "Ti2": {"Vzz_1e21_V_per_m2": -0.76, "asymmetry": 0.34, "Vzz_axis": "at 67° to its shortest bond (to O)", "isotope": "49Ti", "quadrupole_coupling_size_MHz": 4.55, "highest_NQR_line_MHz": 0.963}, "Sn": {"Vzz_1e21_V_per_m2": 18.9, "asymmetry": 0.26}, "O": {"Vzz_1e21_V_per_m2": -1.36, "asymmetry": 0.38, "isotope": "17O", "quadrupole_coupling_size_MHz": 0.841, "highest_NQR_line_MHz": 0.246}}}, "ground_state": {"method": "r²SCAN", "program": "dft", "energy_above_hull_meV_per_atom": 59, "magnetic_order": "none"}, "notes_on_the_results": {"notes": ["At Sn and O, a coarser mesh of k-points may change the gradient by up to a quarter, or by 0.04 × 10²¹ V/m² where it is small.", "Where the asymmetry is near 1, Vzz's sign and axis say little."]}, "run_times": {"this_property": ["r²SCAN single point with electric field gradients, 2 runs (10 atoms): 9 s (1,280 k-points) and 23 s (2,880 k-points) on 16 vCPUs (AMD EPYC)."]}}